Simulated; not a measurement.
{"formula": "SrMg8Ir4", "space_group": "I4/mmm", "property": "magnetic ground state among collinear orders", "method": {"name": "r²SCAN", "program": "dft", "known_error": "On metals with no moment on V to Ni or in an f shell in our tests, it told rightly whether a magnet has a net moment or is an antiferromagnet in 4 of 7, gave moments to 7 of 18 that have no magnetic order, and made weak magnets' moments several times too large. Its competing phases and elements may have used any of our builds. Put on one zero, their energies agreed within 0.13 meV per atom in nine of ten, but about one magnetic run in fifty ended in another state."}, "notes": ["The moments are spins alone, and a site's is that within a sphere whose radius is about 0.4 of its atom's shortest bond.", "The values with spin–orbit coupling rest on a further run, with no atom moved and the spins started along c. All the others leave it out."], "caution": "Some of these results are doubtful; see the notes after them.", "values": {"magnetic_order": "antiferromagnetic", "kind_of_order_is_decided_in_this_method": false, "net_moment_μB_per_formula_unit": 0.0, "site_moments_μB": {"Ir": [0.15, -0.15]}, "with_spin_orbit": {"sizes_of_spin_moments_μB": {"Ir": 0.1}}, "without_it_on_the_same_k_points": {"sizes_of_spin_moments_μB": {"Ir": 0.2}}, "list_of_orders": [{"order": "spins opposed in half of the Ir–Ir pairs at 4.63 Å", "energy_meV_per_magnetic_atom": -0.8}, {"order": "the ground state's order (spins opposed in all of the Ir–Ir pairs at 4.63 Å)", "energy_meV_per_magnetic_atom": -0.7}, {"order": "parallel spins (0.1 μB on Ir)", "energy_meV_per_magnetic_atom": 0}, {"order": "no moments", "energy_meV_per_magnetic_atom": 2.8}]}, "structure": {"cell": {"a": 9.252, "c": 5.665}, "sites": [["Sr", "2a", 0, 0, 0], ["Mg", "8i", 0.3319, 0, 0], ["Mg", "8j", 0.2715, 0.5, 0], ["Ir", "8f", 0.25, 0.25, 0.25]], "relaxed_in": "r²SCAN", "starting_structure": "a calculated one from the Alexandria database"}, "ground_state": {"method": "r²SCAN", "program": "dft", "energy_above_hull_meV_per_atom": 36}, "notes_on_the_results": {"notes": ["By their coarse meshes of k-points, the list's energies can be several meV off.", "The magnetic order is undecided, since the lowest states are too close to rank with confidence. The values are for one of them. Spins are parallel out to 2.83 Å, and opposed in all of the Ir–Ir pairs at 4.63 Å and in all at 5.42 Å. The spins form alternating (110) layers, 3.3 Å apart. Only some starts reach its moments, and DFT often gives such a metal moments that the real one lacks, so this one's may not be real.", "This is the lowest state found from nine collinear starts. The list's distances and energies, per Ir, are from rougher runs with fewer k-points, on the structure relaxed from parallel spins. With the full k-points, and relaxed only where that promised a gain, this state lies 0.9 meV per Ir below parallel spins. Relaxing this order promised next to no gain, so its structure is the one to which the parallel start relaxed. The order that is lowest in the list has no final run to set against this one, so the pattern of the opposed spins is in doubt."]}}